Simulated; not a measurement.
{"material": "Y(0001) on Ti-ended Ti₃AlC₂(0001) (312 MAX structure)", "family": "metal films on conducting carbides and nitrides", "design": {"metal": "Y(0001)", "substrate": "Ti3AlC2(0001):Ti"}, "interface": "Y(0001) on Ti-ended Ti₃AlC₂(0001) (312 MAX structure)", "metal_structure": "hcp", "model": "A clean film on a clean face, at 0 K. It is strained to a common cell with at least six of its atoms to a layer, and never to a smaller one or a multiple of that, even where the two lattices match, so it usually meets the face at many different sites. The work of adhesion is the work to part them, or twice the metal's surface energy if that is less. The contact angle follows from it by the Young–Dupré equation.", "method": "r²SCAN+rVV10 with PAW at 450 eV, in the DFT code. The learned potential PET-MAD searched for the face's reconstruction and the film's placing, and DFT relaxed the lowest that it found, with the ceramic's lower half held and the film's outer layers rigid. There is no dipole correction. Each material's crystal and surface energy, and an insulator's band edges, were calculated once beforehand, and aren't among this design's timed runs.", "check_against_measurements": {"summary": "The work of adhesion was compared with published wetting, mostly read at second hand (Samsonov 1980, Xiao 1996, Nicholas 1998, Frage 2002, and others). Nearly all is of liquid drops, whose works were divided by 0.78, the median ratio of the liquids' measured tensions to the calculated surface energies. Only six pairs on these crystals were scored, too few for a verdict. Changes between Ag, Cu, Co and Ni on TiN were 0.89 J/m² off, against 1.68 for predicting none. The one change of substrate was 2.7 J/m² off, against a single doubtful angle for Co on ZrN, so the least change is supported only for a change of metal. On TiN and TiC, Ag, Cu, Co and Sn came out 0.5 to 1.2 J/m² too high. Pairs that reacted in the laboratory or were disputed were left out, though some are allowed here, such as Co on TiC. The angle was not scored, and the height is unchecked. Those six are all on the rock salt structure. Two that were found later, Cu on Mo₂C and Ag on Ti₂SnC, were missed by 0.1 and 0.2 J/m². The second was calculated to wet fully, so its value is just twice silver's surface energy. The other structures are unchecked, as are films of Sb, Bi and compounds.", "properties": {"work of adhesion": {"bar": "missed, with an error in a change of 1.30 J/m² where at most 0.45 was allowed, on 4 independent changes where 8 were needed", "least_change_taken_as_resolved": "1.5 J/m²"}}}, "warnings": ["This face's ending names its highest atoms, or an ionic crystal's highest cation, which needn't make up its whole outer plane."], "caution": "Some of these results are doubtful; see the notes after them.", "work_of_adhesion_J_per_m2": 2.42, "work_to_part_J_per_m2": 3.14, "work_to_part_before_sides_relax_J_per_m2": 3.16, "work_to_part_by_PET_MAD_J_per_m2": 2.76, "given_back_as_sides_relax_J_per_m2": {"film": 0.0, "ceramic": 0.02}, "contact_angle_degrees": 0, "metal_surface_energy_J_per_m2": 1.21, "ceramic_surface_energy_mean_of_both_faces_J_per_m2": 2.29, "first_layer_above_highest_ceramic_atom_angstrom": 2.92, "first_layer_to_nearest_ceramic_atom": {"Y–Ti": {"least_angstrom": 3.06, "mean_angstrom": 3.17, "film_atoms": 7, "film_atoms_near_the_least": 7, "near_means_within_angstrom": 0.35}, "Y–C": {"least_angstrom": 3.92, "mean_angstrom": 4.12, "film_atoms": 7, "film_atoms_near_the_least": 7, "near_means_within_angstrom": 0.35}, "Y–Al": {"least_angstrom": 9.93, "mean_angstrom": 10.01, "film_atoms": 7, "film_atoms_near_the_least": 7, "near_means_within_angstrom": 0.35}}, "in_the_top_angstrom_of_a_cell_of_the_bare_face": "1 Ti", "area_angstrom2": 73.2, "film_principal_strains": [-0.0525, -0.0525], "angle_as_laid_between_film_shortest_in_plane_bond_and_face_shortest_repeat_degrees": 19.1, "k_mesh": [3, 3, 1], "crystals": ["Ti₃AlC₂ is indexed in P63/mmc, with a = 3.064 Å, c = 18.600 Å, as DFT relaxed it. It started from the Materials Project's entry mp-3747, which PET-MAD relaxed first."], "structure_relaxed_by_PET_MAD": {"cell_angstrom": [[-4.596, -7.96, 0.0], [9.192, 0.0, 0.0], [0.0, 0.0, 39.028]], "elements": ["Ti", "Ti", "Ti", "Ti", "Ti", "Ti", "Ti", "Ti", "Ti", "C", "C", "C", "C", "C", "C", "C", "C", "C", "Ti", "Ti", "Ti", "Ti", "Ti", "Ti", "Ti", "Ti", "Ti", "C", "C", "C", "C", "C", "C", "C", "C", "C", "Ti", "Ti", "Ti", "Ti", "Ti", "Ti", "Ti", "Ti", "Ti", "Al", "Al", "Al", "Al", "Al", "Al", "Al", "Al", "Al", "Ti", "Ti", "Ti", "Ti", "Ti", "Ti", "Ti", "Ti", "Ti", "C", "C", "C", "C", "C", "C", "C", "C", "C", "Ti", "Ti", "Ti", "Ti", "Ti", "Ti", "Ti", "Ti", "Ti", "C", "C", "C", "C", "C", "C", "C", "C", "C", "Ti", "Ti", "Ti", "Ti", "Ti", "Ti", "Ti", "Ti", "Ti", "Al", "Al", "Al", "Al", "Al", "Al", "Al", "Al", "Al", "Y", "Y", "Y", "Y", "Y", "Y", "Y", "Y", "Y", "Y", "Y", "Y", "Y", "Y", "Y", "Y", "Y", "Y", "Y", "Y", "Y", "Y", "Y", "Y", "Y", "Y", "Y", "Y"], "positions_angstrom": [[6.083, -1.766, 21.826], [0.015, -1.77, 21.81], [3.066, -1.753, 21.811], [4.612, -4.455, 21.827], [-1.508, -4.376, 21.818], [1.585, -4.421, 21.771], [3.039, -7.121, 21.781], [-3.075, -7.065, 21.809], [-0.032, -7.027, 21.773], [7.651, -0.907, 20.733], [1.534, -0.877, 20.735], [4.589, -0.866, 20.735], [6.126, -3.535, 20.751], [0.018, -3.534, 20.733], [3.089, -3.53, 20.732], [4.583, -6.2, 20.734], [-1.548, -6.163, 20.729], [1.532, -6.191, 20.723], [-4.594, -7.963, 19.438], [-1.538, -7.955, 19.437], [1.53, -7.963, 19.436], [-1.532, -2.653, 19.446], [1.536, -2.643, 19.437], [4.599, -2.648, 19.447], [-3.069, -5.3, 19.445], [-0.003, -5.298, 19.433], [3.07, -5.303, 19.435], [6.128, -1.769, 18.132], [-0.001, -1.769, 18.131], [3.065, -1.766, 18.131], [4.595, -4.419, 18.132], [-1.534, -4.42, 18.132], [1.532, -4.419, 18.129], [3.064, -7.076, 18.13], [-3.067, -7.073, 18.131], [-0.002, -7.074, 18.129], [7.658, -0.884, 17.059], [1.53, -0.883, 17.057], [4.594, -0.883, 17.059], [6.126, -3.536, 17.061], [-0.002, -3.536, 17.059], [3.063, -3.536, 17.059], [4.594, -6.19, 17.059], [-1.535, -6.189, 17.059], [1.53, -6.19, 17.059], [-0.002, 0.002, 14.767], [3.062, 0.003, 14.767], [6.126, 0.002, 14.767], [-1.534, -2.651, 14.767], [1.53, -2.651, 14.767], [4.594, -2.651, 14.767], [-3.066, -5.304, 14.767], [-0.003, -5.304, 14.767], [3.062, -5.304, 14.767], [7.66, -0.884, 12.473], [1.532, -0.884, 12.473], [4.596, -0.884, 12.473], [6.128, -3.538, 12.473], [0.0, -3.538, 12.473], [3.064, -3.538, 12.473], [4.596, -6.191, 12.473], [-1.532, -6.191, 12.473], [1.532, -6.191, 12.473], [6.128, -1.769, 11.401], [-0.0, -1.769, 11.401], [3.064, -1.769, 11.401], [4.596, -4.422, 11.401], [-1.532, -4.422, 11.401], [1.532, -4.422, 11.401], [3.064, -7.076, 11.401], [-3.064, -7.076, 11.401], [-0.0, -7.076, 11.401], [9.192, 0.0, 10.104], [3.064, 0.0, 10.104], [6.128, 0.0, 10.104], [7.66, -2.653, 10.104], [1.532, -2.653, 10.104], [4.596, -2.653, 10.104], [6.128, -5.307, 10.104], [-0.0, -5.307, 10.104], [3.064, -5.307, 10.104], [7.66, -0.884, 8.824], [1.532, -0.884, 8.824], [4.596, -0.884, 8.824], [6.128, -3.538, 8.824], [-0.0, -3.538, 8.824], [3.064, -3.538, 8.824], [4.596, -6.191, 8.824], [-1.532, -6.191, 8.824], [1.532, -6.191, 8.824], [6.128, -1.769, 7.735], [-0.0, -1.769, 7.735], [3.064, -1.769, 7.735], [4.596, -4.422, 7.735], [-1.532, -4.422, 7.735], [1.532, -4.422, 7.735], [3.064, -7.076, 7.735], [-3.064, -7.076, 7.735], [-0.0, -7.076, 7.735], [9.192, -0.0, 5.5], [3.064, -0.0, 5.5], [6.128, -0.0, 5.5], [7.66, -2.654, 5.5], [1.532, -2.654, 5.5], [4.596, -2.654, 5.5], [6.128, -5.307, 5.5], [-0.0, -5.307, 5.5], [3.064, -5.307, 5.5], [2.948, -9.911, 24.686], [-3.01, -8.757, 24.676], [-0.38, -10.986, 24.672], [-6.988, -13.343, 24.686], [-3.714, -12.162, 24.713], [-1.013, -14.38, 24.719], [0.32, -7.659, 24.721], [0.94, -9.507, 27.704], [4.22, -8.356, 27.7], [-2.356, -10.645, 27.692], [0.28, -12.907, 27.706], [-5.633, -11.782, 27.698], [-3.005, -14.053, 27.675], [-1.686, -7.237, 27.695], [2.908, -9.87, 30.686], [-3.001, -8.733, 30.686], [-0.375, -11.008, 30.686], [-6.94, -13.282, 30.686], [-3.658, -12.145, 30.686], [-1.031, -14.419, 30.686], [0.282, -7.596, 30.686], [0.938, -9.492, 33.528], [4.221, -8.354, 33.528], [-2.344, -10.629, 33.528], [0.282, -12.903, 33.528], [-5.627, -11.766, 33.528], [-3.001, -14.04, 33.528], [-1.688, -7.217, 33.528]]}, "structure_relaxed_by_DFT": {"cell_angstrom": [[-4.596, -7.96, 0.0], [9.192, 0.0, 0.0], [0.0, 0.0, 39.028]], "elements": ["Ti", "Ti", "Ti", "Ti", "Ti", "Ti", "Ti", "Ti", "Ti", "C", "C", "C", "C", "C", "C", "C", "C", "C", "Ti", "Ti", "Ti", "Ti", "Ti", "Ti", "Ti", "Ti", "Ti", "C", "C", "C", "C", "C", "C", "C", "C", "C", "Ti", "Ti", "Ti", "Ti", "Ti", "Ti", "Ti", "Ti", "Ti", "Al", "Al", "Al", "Al", "Al", "Al", "Al", "Al", "Al", "Ti", "Ti", "Ti", "Ti", "Ti", "Ti", "Ti", "Ti", "Ti", "C", "C", "C", "C", "C", "C", "C", "C", "C", "Ti", "Ti", "Ti", "Ti", "Ti", "Ti", "Ti", "Ti", "Ti", "C", "C", "C", "C", "C", "C", "C", "C", "C", "Ti", "Ti", "Ti", "Ti", "Ti", "Ti", "Ti", "Ti", "Ti", "Al", "Al", "Al", "Al", "Al", "Al", "Al", "Al", "Al", "Y", "Y", "Y", "Y", "Y", "Y", "Y", "Y", "Y", "Y", "Y", "Y", "Y", "Y", "Y", "Y", "Y", "Y", "Y", "Y", "Y", "Y", "Y", "Y", "Y", "Y", "Y", "Y"], "positions_angstrom": [[6.104, -1.775, 21.787], [-0.01, -1.772, 21.792], [3.078, -1.777, 21.788], [4.614, -4.428, 21.784], [-1.53, -4.39, 21.776], [1.554, -4.425, 21.769], [3.048, -7.089, 21.771], [-3.064, -7.051, 21.793], [-0.015, -7.058, 21.766], [7.652, -0.884, 20.73], [1.533, -0.88, 20.754], [4.593, -0.879, 20.722], [6.127, -3.533, 20.705], [0.005, -3.534, 20.725], [3.07, -3.539, 20.723], [4.593, -6.19, 20.728], [-1.533, -6.178, 20.726], [1.529, -6.189, 20.718], [-4.595, -7.959, 19.423], [-1.537, -7.955, 19.421], [1.528, -7.958, 19.416], [-1.534, -2.644, 19.416], [1.534, -2.648, 19.421], [4.593, -2.653, 19.415], [-3.061, -5.304, 19.416], [0.0, -5.3, 19.414], [3.066, -5.307, 19.416], [6.127, -1.764, 18.134], [0.001, -1.765, 18.139], [3.063, -1.764, 18.138], [4.595, -4.42, 18.134], [-1.531, -4.418, 18.133], [1.532, -4.418, 18.134], [3.064, -7.073, 18.135], [-3.065, -7.073, 18.139], [-0.001, -7.071, 18.134], [7.662, -0.881, 17.058], [1.531, -0.881, 17.059], [4.594, -0.882, 17.059], [6.128, -3.534, 17.058], [-0.0, -3.532, 17.059], [3.064, -3.533, 17.058], [4.597, -6.189, 17.059], [-1.534, -6.188, 17.058], [1.532, -6.188, 17.059], [0.001, 0.002, 14.768], [3.062, 0.001, 14.768], [6.128, 0.001, 14.768], [-1.532, -2.651, 14.768], [1.532, -2.65, 14.768], [4.596, -2.651, 14.768], [-3.065, -5.305, 14.768], [-0.001, -5.304, 14.768], [3.065, -5.304, 14.768], [7.66, -0.884, 12.473], [1.532, -0.884, 12.473], [4.596, -0.884, 12.473], [6.128, -3.538, 12.473], [0.0, -3.538, 12.473], [3.064, -3.538, 12.473], [4.596, -6.191, 12.473], [-1.532, -6.191, 12.473], [1.532, -6.191, 12.473], [6.128, -1.769, 11.401], [-0.0, -1.769, 11.401], [3.064, -1.769, 11.401], [4.596, -4.422, 11.401], [-1.532, -4.422, 11.401], [1.532, -4.422, 11.401], [3.064, -7.076, 11.401], [-3.064, -7.076, 11.401], [-0.0, -7.076, 11.401], [9.192, 0.0, 10.104], [3.064, 0.0, 10.104], [6.128, 0.0, 10.104], [7.66, -2.653, 10.104], [1.532, -2.653, 10.104], [4.596, -2.653, 10.104], [6.128, -5.307, 10.104], [-0.0, -5.307, 10.104], [3.064, -5.307, 10.104], [7.66, -0.884, 8.824], [1.532, -0.884, 8.824], [4.596, -0.884, 8.824], [6.128, -3.538, 8.824], [0.0, -3.538, 8.824], [3.064, -3.538, 8.824], [4.596, -6.191, 8.824], [-1.532, -6.191, 8.824], [1.532, -6.191, 8.824], [6.128, -1.769, 7.735], [-0.0, -1.769, 7.735], [3.064, -1.769, 7.735], [4.596, -4.422, 7.735], [-1.532, -4.422, 7.735], [1.532, -4.422, 7.735], [3.064, -7.076, 7.735], [-3.064, -7.076, 7.735], [-0.0, -7.076, 7.735], [9.192, -0.0, 5.5], [3.064, -0.0, 5.5], [6.128, -0.0, 5.5], [7.66, -2.654, 5.5], [1.532, -2.654, 5.5], [4.596, -2.654, 5.5], [6.128, -5.307, 5.5], [-0.0, -5.307, 5.5], [3.064, -5.307, 5.5], [2.935, -9.902, 24.685], [-3.002, -8.752, 24.668], [-0.371, -10.997, 24.681], [-6.963, -13.325, 24.687], [-3.688, -12.152, 24.754], [-1.01, -14.402, 24.734], [0.316, -7.641, 24.751], [0.955, -9.508, 27.639], [4.227, -8.362, 27.635], [-2.348, -10.634, 27.633], [0.279, -12.903, 27.638], [-5.636, -11.79, 27.638], [-2.997, -14.05, 27.64], [-1.686, -7.239, 27.634], [2.908, -9.877, 30.59], [-3.001, -8.74, 30.59], [-0.374, -11.014, 30.59], [-6.94, -13.289, 30.59], [-3.657, -12.151, 30.59], [-1.031, -14.426, 30.59], [0.282, -7.603, 30.59], [0.939, -9.498, 33.432], [4.221, -8.361, 33.432], [-2.344, -10.635, 33.432], [0.282, -12.91, 33.432], [-5.627, -11.772, 33.432], [-3.001, -14.047, 33.432], [-1.688, -7.224, 33.432]]}, "work_of_adhesion_is_capped": "The calculated work to part is larger than the metal's own work of cohesion, so the work of adhesion is the latter. The work to part is the interface's, and a margin of under about 0.1 J/m² doesn't settle which would break first.", "notes_on_the_results": {"known_limit": "The work to part is the strained film's, while the metal's surface energy is the unstrained one. The contact angle, the cap on the work of adhesion and any interface energy therefore mix the two, and may be biased where the strain changes the film's area by over 5%, as it does in this cell. The size of that bias wasn't calculated. "}, "run_times": ["search of a film's placings with PET-MAD (136 atoms): 53 s on 16 vCPUs (AMD EPYC).", "r²SCAN+rVV10 relaxation of a slab, 5 runs (28 to 136 atoms): 34 to 241 s each on 16 vCPUs (AMD EPYC)."]}